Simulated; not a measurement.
{"formula": "NaNdTiO4", "space_group": "P4/nmm", "property": "point defect", "of": {"defect": "O vacancy", "site": ["O", "2c", 0.25, 0.25, 0.9071]}, "method": {"name": "r²SCAN supercell at one k-point, searched from several starting structures in PBEsol, corrected for its size, and set against HSE06's band edges", "program": "VASP 6.6.1, with our DFT code for the band edges and the permittivity, and pydefect 0.10.1 for the correction", "known_error": "Seven anion vacancies' levels were 0.6 eV from measured ones on average; formation energies were 0.5 eV off for Schottky and Frenkel pairs, nearly all in halides, and a like calculation of neutral oxygen vacancies was 0.8 eV off."}, "notes": ["Charges from +2 to −2 were calculated, in a supercell of 112 atoms whose images lie 10.5 Å apart. There, at one mean-value k-point, away from Γ, VASP relaxed twelve defect structures with PBEsol, and then, with r²SCAN, the best at each charge that the defect held. A relaxation stops, often at its first step in the second functional, once it is predicted to gain under 4 meV more in the first or 8 meV in the second, and that gain is counted. One that runs out of steps may have up to 50 meV left. The size correction (after Kumagai and Oba) uses a static permittivity of 11 to 29 by axis. Of three sites it is on the one that is lowest at a charge of +2, by 0.06 and 0.42 eV in PBEsol. Its other charges were started only there, and on another site its levels may differ.", "Aligned by the mean electrostatic potential, HSE06's valence-band top lies 0.73 eV below r²SCAN's, and its conduction-band bottom 0.53 eV above r²SCAN's, whose gap is 3.03 eV with the supercell's settings. The 4f electrons of Nd are held in the core, so any band edge, level or trapping that they would bring is left out. Unless it is said below, a deep level stays put while those edges move, so its depth changes by that edge's shift.", "The remaining notes are on the crystal's structure and ground state.", "Nd is calculated as trivalent, with its 4f electrons held in the core, so their moment and levels are left out. Its PAW file is pslibrary's, regenerated with an added f projector that was set by agreement with VASP.", "The gap in r²SCAN is usually too narrow, but the 4f levels that are left out, above all Pr's and Tb's, can really lie inside a wide gap, and make the real one narrower still."], "caution": "Some of these results are doubtful; see the notes after them.", "values": {"host_band_gap_eV": 4.28, "stable_charges": [2, 1, 0], "transition_levels": [{"charges": "+2/+1", "above_valence_band_eV": 3.55, "below_conduction_band_eV": 0.73}, {"charges": "+1/0", "above_valence_band_eV": 3.75, "below_conduction_band_eV": 0.53}], "formation_energy_with_fermi_level_at_valence_band_top_eV": {"+2": -6.05, "+1": -2.5, "0": 1.25}, "formation_energy_with_fermi_level_in_mid_gap_eV": -1.77, "growth_for_these_energies": {"favours_the_defect": "most", "chemical_potentials_from_elements_at_0_K_eV": {"O": -5.18}, "in_equilibrium_with": ["elemental Na", "solid NdTiO₃ from the Materials Project"]}, "opposite_growth": {"chemical_potentials_from_elements_at_0_K_eV": {"O": -1.1}, "in_equilibrium_with": ["O₂ gas at 1000 K and 1 bar"], "adds_to_formation_energy_eV": 4.08}, "unpaired_electrons": {"+2": 0, "+1": 1, "0": 0}, "capture_of_a_carrier": {"charge_before": 1, "captures": "hole", "zero_phonon_line_eV": 3.55, "relaxation_energy_eV": 1.43, "mean_phonon_energy_meV": 48, "huang_rhys_factor": 29.7, "classical_barrier_to_nonradiative_capture_eV": 0.78, "emission_peak_if_radiative_eV": 2.12, "emission_width_at_300_K_eV": 0.72}}, "structure": {"origin_choice": 2, "cell": {"a": 3.722, "c": 13.024}, "sites": [["Na", "2c", 0.25, 0.25, 0.0825], ["Nd", "2c", 0.25, 0.25, 0.3912], ["Ti", "2c", 0.25, 0.25, 0.773], ["O", "2c", 0.25, 0.25, 0.5704], ["O", "2c", 0.25, 0.25, 0.9071], ["O", "4f", 0.75, 0.25, 0.2645]], "relaxed_in": "r²SCAN", "starting_structure": "a calculated one from the Materials Project"}, "ground_state": {"method": "r²SCAN", "program": "our DFT code", "energy_above_hull_meV_per_atom": 0, "magnetic_order_without_4f_moments": "none"}, "notes_on_the_results": {"notes": ["The perfect crystal gains by a distortion that a defect or a carrier set off in another calculation, so it is probably unstable at 0 K, and these numbers are for the undistorted form.", "At a charge of +2, its nearest Ti (at first 1.75 Å away) moves about 0.7 Å outwards. At a charge of +1, with one unpaired electron and 75% of the atoms' spin on one Ti, its nearest Ti (at first 1.75 Å away) moves about 0.35 Å outwards. At a charge of 0, its nearest Ti (at first 1.75 Å away) moves about 0.05 Å inwards.", "At a charge of +1 the defect can capture a hole from the valence-band top, which frees 3.55 eV. The atoms then move, by 3.6 amu^½ Å in mass-weighted distance, and give 1.43 eV to phonons, so the emission peaks at 2.12 eV. Of that relaxation, 0.35 eV is the correction for the cell's size, mostly for the ions' polarisation beyond it. The motion and its forces are only those within the cell. By the forces that set off that motion, the phonons' mean energy is 48 meV, and so the Huang–Rhys factor is 30. That makes the band 0.62 eV wide at half its height in the cold, and 0.72 eV at 300 K. The two states' parabolas cross 0.78 eV up, which is the classical barrier to capture without light. Any error in HSE06's gap passes into these energies. Stiff modes rule the phonons' mean energy, so the Huang–Rhys factor is a lower bound. The hole is taken from its band's edge, though by this method it first traps itself in this crystal, by 0.51 eV, which would lower the zero-phonon line by as much. In our tests in GaN, this method's emission peaks were 0.15 to 0.9 eV too low.", "O₂ is taken as no richer than at 1000 K and 1 bar, and all else is at 0 K. With the Fermi level less than 3.03 eV above the valence-band top its energy is below zero, so it would form until it had pushed the Fermi level back.", "The charge +1 is stable by only 0.10 eV, which is within this method's error, so it may not be stable at all. In such a compound of Ti, HSE06's gap may be too wide as well as too narrow, and the levels' depths err with it. The edges' error also passes into the formation energies of charged states, and of those with a shallow or localised carrier."]}, "run_times": {"this_property": ["Our DFT code, r²SCAN single point (14 atoms, 50 k-points): 7 s on 4 vCPUs (AMD EPYC).", "Our DFT code, HSE06 single point with band energies (14 atoms, 36 k-points, bands at 1 k-point): 48 s on 16 vCPUs (AMD EPYC).", "Our DFT code, r²SCAN single point with band energies (14 atoms, 128 k-points, bands at 4 k-points): 8 s on 4 vCPUs (AMD EPYC).", "Our DFT code, r²SCAN DFPT Γ-point phonons, permittivity and Born charges with their ground state (14 atoms, 50 k-points, 144-point k-mesh for the field's response in a reduced basis, 288-point k-mesh for the sum of the electric susceptibility): 3.0 min on 16 vCPUs (AMD EPYC).", "pydefect, finite-size charge corrections, 21 runs: 2 to 13 s each on 4 vCPUs, summing to 77 s.", "Its runs, timed or not, include those on the perfect crystal, and any on an element, but not those behind its hull of competing phases."]}}